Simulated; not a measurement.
{"formula": "C18H20N2Se2", "space_group": "P-1", "property": "Bader charges", "method": {"name": "r²SCAN+rVV10, with Bader's analysis of the density", "program": "our DFT code", "known_error": "In our tests on over 100 crystals, our DFT code's and VASP's mean charges of an element differed by 0.01 e in the median, and by about 0.3 e at most, in perchlorates, where our DFT code's match a calculation with all the electrons."}, "notes": ["Sites are numbered by element in the order of the structure's list, and are given only where an element's atoms differ by 0.05 e or more.", "A Bader charge is not an oxidation state: in a salt it's usually smaller, and in an alloy it also counts how the atoms share the space.", "Our own script averages the atoms' charges, and gives any maximum of the density on a bond between two like atoms of a non-metal or metalloid to those atoms.", "The remaining notes are on the crystal's structure and ground state.", "In a crystal of molecules, the gap in r²SCAN+rVV10 was typically 35 to 45% narrower than by G₀W₀ in our tests."], "structure": {"cell": {"a": 4.8, "b": 7.13, "c": 12.15, "alpha": 77.32, "beta": 89.15, "gamma": 82.04}, "sites": [["C", "2i", 0.0009, 0.3157, 0.1923], ["C", "2i", 0.1054, 0.8237, 0.7223], ["C", "2i", 0.1198, 0.4895, 0.8243], ["C", "2i", 0.1621, 0.1925, 0.565], ["C", "2i", 0.228, 0.268, 0.1186], ["C", "2i", 0.3298, 0.7631, 0.6582], ["C", "2i", 0.3448, 0.431, 0.7614], ["C", "2i", 0.4491, 0.5696, 0.678], ["C", "2i", 0.4505, 0.9376, 0.9621], ["H", "2i", 0.0305, 0.3829, 0.8879], ["H", "2i", 0.0759, 0.3457, 0.5419], ["H", "2i", 0.1344, 0.1252, 0.4943], ["H", "2i", 0.2584, 0.0154, 0.9165], ["H", "2i", 0.3014, 0.3925, 0.0606], ["H", "2i", 0.3834, 0.1784, 0.5887], ["H", "2i", 0.4165, 0.867, 0.593], ["H", "2i", 0.3738, 0.4723, 0.3722], ["H", "2i", 0.436, 0.2797, 0.7762], ["H", "2i", 0.3979, 0.8009, 0.0148], ["N", "2i", 0.3348, 0.0942, 0.1188], ["Se", "2i", 0.0588, 0.9112, 0.3047]], "relaxed_in": "r²SCAN+rVV10", "starting_structure": "a measured one from the Crystallography Open Database"}, "values": {"mean_charges_e": {"C": 0.05, "H": 0.04, "N": -1.26, "Se": 0.34}, "charges_of_unlike_sites_e": {"C1": 0.0, "C2": -0.25, "C3": -0.05, "C4": -0.26, "C5": 0.74, "C6": -0.01, "C7": -0.03, "C8": -0.04, "C9": 0.37, "H1": 0.05, "H2": 0.03, "H3": 0.05, "H4": 0.04, "H5": 0.03, "H6": 0.06, "H7": 0.06, "H8": 0.04, "H9": 0.07, "H10": 0.0}, "mean_basin_volumes_Å3": {"C": 10.3, "H": 6.6, "N": 14.8, "Se": 26.9}}, "ground_state": {"method": "r²SCAN+rVV10", "program": "our DFT code", "energy_above_hull_meV_per_atom": 190, "magnetic_order": "none"}, "notes_on_the_results": {"notes": ["The remaining notes are on the crystal's structure and ground state.", "Its volume ends 7% smaller than in the measured structure from which it began. The calculation leaves out thermal and zero-point expansion."]}, "run_times": {"this_property": ["Our DFT code, r²SCAN+rVV10 single point with Bader charges (42 atoms, 120 k-points): 25 s on 16 vCPUs (Intel Xeon)."]}}